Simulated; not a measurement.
{"formula": "Mo5O12F3", "space_group": "P1", "property": "magnetic ground state among collinear orders", "method": {"name": "r²SCAN+U (U = 2.7 eV on Mo)", "program": "dft", "known_error": "On oxides and halides with a U in our tests, it told rightly whether a magnet has a net moment or is an antiferromagnet in 158 of 184, missed measured ordered moments by 0.3 μB on average, and gave an order to 10 of 11 that really have none. Its competing phases and elements may have used one too. Put on one zero, their energies agreed within 0.13 meV per atom in nine of ten, but about one magnetic run in fifty ended in another state."}, "notes": ["The moments are spins alone, and a site's is that within a sphere whose radius is about 0.4 of its atom's shortest bond. That holds only a third to three quarters of a 4d or 5d ion's spin.", "A label such as Mo1 counts that element's sites, in the structure's order.", "The gap in r²SCAN+U may be too narrow, but a U on Mo or W can also open a gap in a crystal that is really a metal.", "A U can give moments to a compound with one d electron that really has none, as it does the metal SrVO₃, and VO₂, whose ions really pair."], "caution": "Some of these results are doubtful; see the notes after them.", "values": {"magnetic_order": "antiferromagnetic", "kind_of_order_is_decided_in_this_method": true, "net_moment_μB_per_formula_unit": 0.0, "site_moments_μB": {"Mo1": [0.33, -0.33], "Mo2": [0.04, -0.04], "Mo3": [0.38, -0.38], "Mo5": [0.63, -0.63], "O7": [0.09, -0.09], "O8": [0.05, -0.05], "O9": [0.05, -0.05], "O11": [0.09, -0.09], "O12": [0.03, -0.03]}, "list_of_orders": [{"order": "spins opposed in none of the Mo1–Mo3 pairs at 3.81 Å, none of the Mo3–Mo5 pairs at 4.18 Å, half of the Mo1–Mo5 pairs at 5.41 Å, none of the Mo1–Mo1 pairs at 5.52 Å and all of the Mo1–Mo5 pairs at 5.54 Å", "energy_meV_per_magnetic_atom": -3.2}, {"order": "spins opposed in all of the Mo1–Mo5 pairs at 5.41 Å, none of the Mo1–Mo1 pairs at 5.52 Å and all of the Mo1–Mo5 pairs at 5.54 Å (0.6 μB on only 2/3 of the Mo)", "energy_meV_per_magnetic_atom": -2.6}, {"order": "spins opposed in half of the Mo1–Mo5 pairs at 5.41 Å, none of the Mo1–Mo1 pairs at 5.52 Å and none of the Mo1–Mo5 pairs at 5.54 Å (0.6 μB on only 2/3 of the Mo)", "energy_meV_per_magnetic_atom": -1.2}, {"order": "parallel spins", "energy_meV_per_magnetic_atom": 0}]}, "structure": {"cell": {"a": 5.524, "b": 6.68, "c": 8.439, "alpha": 76.7, "beta": 71.12, "gamma": 89.65}, "sites": [["Mo", "1a", 0, 0, 0], ["Mo", "1a", 0.1124, 0.8058, 0.5985], ["Mo", "1a", 0.4208, 0.6283, 0.1909], ["Mo", "1a", 0.5287, 0.4202, 0.7947], ["Mo", "1a", 0.7677, 0.2216, 0.3913], ["O", "1a", 0.0782, 0.9111, 0.7884], ["O", "1a", 0.1664, 0.8147, 0.0951], ["O", "1a", 0.2747, 0.7175, 0.3981], ["O", "1a", 0.281, 0.2125, 0.8922], ["O", "1a", 0.3677, 0.6072, 0.6961], ["O", "1a", 0.4774, 0.5112, 0.9924], ["O", "1a", 0.5896, 0.4313, 0.2904], ["O", "1a", 0.6697, 0.8264, 0.0884], ["O", "1a", 0.6823, 0.3137, 0.595], ["O", "1a", 0.8662, 0.6075, 0.6962], ["O", "1a", 0.8755, 0.1212, 0.1962], ["O", "1a", 0.9542, 0.0012, 0.4998], ["F", "1a", 0.0882, 0.4192, 0.2944], ["F", "1a", 0.4575, 0.024, 0.4909], ["F", "1a", 0.784, 0.2138, 0.8937]], "relaxed_in": "r²SCAN+U (U = 2.7 eV on Mo)", "starting_structure": "a calculated one from the Alexandria database"}, "ground_state": {"method": "r²SCAN+U", "program": "dft", "energy_above_hull_meV_per_atom": 4}, "notes_on_the_results": {"notes": ["By their coarse meshes of k-points, the list's energies can be several meV off.", "Spins are parallel out to 3.77 Å, and opposed in all of the Mo1–Mo3 pairs at 3.83 Å and in all of the Mo3–Mo5 pairs at 4.16 Å. The pairs that O or F bridges at over 140° are Mo–O–Mo at 3.72 Å (166 to 179°) and 3.77 Å (176°), all parallel; Mo–O–Mo at 3.83 Å (170°), all opposed; and Mo–F–Mo at 4.16 Å (179°), all opposed.", "This is the lowest state found from 45 collinear starts. The list's distances and energies, per magnetic atom, are from rougher runs with fewer k-points, on the structure relaxed from parallel spins. The order that ends lowest has all of Mo1–Mo3 at 3.81 Å, all of Mo3–Mo5 at 4.18 Å, none of Mo1–Mo5 at 5.41 Å, all of Mo1–Mo1 at 5.52 Å and all of Mo1–Mo5 at 5.54 Å opposed. With the two compared states relaxed and with the full k-points, this state lies 6.2 meV per magnetic atom below parallel spins. The list leaves out further states, from 0.0 up. The atoms that count as magnetic here are 3/5 of the Mo.", "The electrons with a U may settle in several states, and this is the lowest that a search found in this cell."]}}